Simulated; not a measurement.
{"material": "amorphous Zr₇₆W₂₄", "family": "amorphous metals", "design": {"base": "Zr", "second": "W", "second_percent": 24, "third": null, "third_percent": 0, "fourth": null, "fourth_percent": 0}, "nominal_atomic_percent": {"W": 24.0, "Zr": 76.0}, "method": "One cell of this glass, which learned potentials quenched from the melt and DFT then relaxed. One cell's values scatter about the glass's. So fast a quench leaves more disorder than a real glass has, and the composition may really crystallise or unmix. VASP then calculated the cells in r²SCAN at one k-point, without spin. A cell counts as relaxed if no force is over 0.15 eV/Å. For the moduli, our DFT code relaxed the atoms of this cell further, to a tolerance of 0.01 eV/Å, in r²SCAN at one k-point, at VASP's volume and with spin treated as in VASP. No atom moved by more than 0.06 Å. Our DFT code then relaxed the atoms again under each of six strains, at ±1%. A cell gives no moduli if an atom then moves by over 0.15 Å. One k-point is coarse for a metal, so a finer mesh could move the moduli either way. The moduli are Voigt's averages, an upper bound. Neighbours are counted within the mean of their solid-angle shells, and their means are over the atoms. The mean bond length averages each kind of bond's median. The formation energy is from the elements' crystals and molecules, whose runs had their own cutoff and k-meshes, with no correction.", "check_against_measurements": {"summary": "Against measurements on amorphous metals, this method's mean error, and its root-mean-square error in a change, were: density 3% high and 9% (31 cases); Young's modulus 9% low and 17% (58 cases, and 2 with no value). Over amorphous materials of all sorts, they were 1% high and 2% for 50 bond lengths, and 1% high and 13% for 53 coordination numbers. No formation energy or thermal conductivity was compared. Magnetisations were compared almost only for alloys rich in Fe, Co and Ni. The spins start parallel, so a dilute alloy can keep a moment here and really be no ferromagnet, as Co₄₅Y₅₅ did, with 0.12 T. Moduli for which DFT relaxed the atoms under strain, as here, weren't compared with measurements. In those that were, a learned potential proposed how the atoms shift, which relaxes them less fully, and so gives stiffer values. So this record's method is probably further below measured moduli, on average, than that comparison shows.", "properties": {"density": {"bar": "missed, with an error in a change of 9%, against a bar of 5.5% and 80% for predicting no change", "least_change_taken_as_resolved": "10%"}, "Young's modulus": {"bar": "unchecked", "least_change_taken_as_resolved": "22%"}}}, "atoms_in_the_cell": {"W": 24, "Zr": 76}, "density_g_per_cm3": 8.793, "youngs_modulus_gpa": 63.743, "mean_coordination": 12.54, "mean_bond_length_angstrom": 3.133, "formation_energy_ev_per_atom": 0.161, "bulk_modulus_gpa": 111.414, "shear_modulus_gpa": 22.69, "failures": [], "structure_from_the_learned_potential": {"cubic_cell_side_angstrom": 12.919, "positions_angstrom": {"W": [[2.801, 6.022, 1.263], [11.537, 7.754, 2.719], [7.188, 6.079, 11.852], [10.927, 1.217, 7.784], [0.63, 11.413, 1.14], [1.86, 5.841, 11.86], [4.557, 3.342, 8.895], [11.913, 10.56, 2.982], [1.824, 10.134, 9.795], [3.345, 3.619, 2.736], [7.304, 7.431, 1.365], [10.941, 7.876, 7.55], [0.15, 6.685, 0.716], [2.344, 2.126, 8.496], [3.041, 7.731, 10.203], [9.258, 1.759, 2.549], [11.971, 9.27, 0.487], [6.522, 3.567, 11.764], [5.36, 3.271, 4.379], [4.054, 11.425, 5.991], [7.524, 8.682, 11.889], [6.207, 9.956, 1.082], [9.237, 6.808, 3.142], [5.006, 10.712, 3.637]], "Zr": [[11.484, 5.473, 8.469], [6.769, 11.456, 5.712], [1.018, 5.916, 6.34], [4.721, 7.737, 12.611], [1.5, 10.826, 7.0], [2.024, 0.734, 6.057], [3.915, 2.951, 0.148], [5.47, 5.19, 1.423], [1.758, 11.482, 3.93], [1.859, 8.993, 12.429], [4.014, 6.273, 7.814], [9.092, 12.428, 7.227], [0.949, 5.921, 3.437], [8.549, 4.095, 4.127], [3.135, 3.531, 6.24], [12.88, 0.859, 12.458], [10.481, 12.122, 0.622], [5.212, 12.839, 0.521], [5.274, 1.291, 7.082], [6.695, 6.253, 4.038], [9.973, 9.195, 5.275], [2.469, 12.369, 11.743], [9.25, 7.017, 9.89], [3.801, 5.802, 4.498], [7.713, 1.744, 9.145], [11.925, 2.608, 9.866], [6.086, 7.822, 9.606], [11.08, 5.918, 5.21], [0.953, 3.682, 1.082], [11.234, 4.668, 2.367], [9.211, 3.944, 10.846], [1.996, 2.594, 11.045], [12.816, 8.801, 5.275], [10.781, 2.162, 4.864], [5.867, 8.421, 6.154], [10.088, 6.998, 0.041], [9.269, 9.6, 1.5], [0.984, 2.88, 4.033], [5.151, 1.183, 10.629], [8.503, 6.677, 6.661], [8.477, 4.506, 1.014], [10.1, 12.889, 10.294], [4.757, 10.418, 11.215], [7.395, 9.233, 3.725], [4.591, 8.095, 2.704], [6.244, 4.331, 6.487], [7.692, 1.5, 5.025], [3.435, 10.77, 1.356], [3.448, 12.404, 8.763], [9.307, 3.531, 7.302], [2.281, 0.903, 1.75], [7.641, 11.524, 11.914], [1.064, 7.988, 8.168], [12.244, 0.643, 2.688], [8.385, 9.492, 8.117], [4.556, 0.559, 3.958], [6.478, 11.704, 8.865], [7.412, 12.27, 2.3], [1.37, 8.743, 2.479], [12.87, 3.04, 6.958], [10.739, 2.395, 0.328], [4.388, 5.206, 10.935], [9.681, 12.075, 3.937], [11.527, 10.384, 8.273], [4.092, 9.521, 8.202], [6.996, 4.873, 9.181], [12.035, 4.785, 11.746], [6.46, 2.383, 2.114], [2.945, 8.678, 5.335], [9.978, 9.732, 11.039], [0.377, 0.108, 8.996], [1.525, 4.914, 9.168], [12.578, 10.997, 11.248], [12.07, 12.252, 5.692], [8.009, 1.422, 12.492], [12.469, 7.764, 10.773]]}}, "structure_relaxed_by_dft": {"cubic_cell_side_angstrom": 12.892, "positions_angstrom": {"W": [[2.86, 5.988, 1.225], [11.495, 7.74, 2.683], [7.222, 6.113, 11.789], [10.822, 1.259, 7.79], [0.605, 11.394, 1.146], [1.821, 5.882, 11.792], [4.557, 3.36, 8.914], [11.887, 10.558, 3.084], [1.624, 10.12, 9.701], [3.398, 3.739, 2.682], [7.327, 7.45, 1.361], [10.991, 7.793, 7.432], [0.105, 6.673, 0.666], [2.426, 1.966, 8.661], [2.998, 7.693, 10.135], [9.265, 1.797, 2.508], [11.931, 9.247, 0.508], [6.551, 3.57, 11.715], [5.362, 3.27, 4.401], [4.051, 11.39, 6.004], [7.49, 8.732, 11.854], [6.169, 9.974, 1.157], [9.177, 6.841, 3.144], [4.939, 10.744, 3.592]], "Zr": [[11.545, 5.42, 8.51], [6.713, 11.49, 5.817], [0.948, 5.711, 6.271], [4.716, 7.759, 12.545], [1.404, 10.752, 6.918], [2.08, 0.704, 6.066], [4.056, 2.976, 0.141], [5.561, 5.217, 1.309], [1.729, 11.504, 3.884], [1.836, 9.002, 12.37], [4.084, 6.251, 7.734], [9.024, 12.369, 7.276], [0.886, 5.868, 3.35], [8.578, 4.086, 4.1], [3.159, 3.458, 6.252], [12.803, 0.812, 12.44], [10.429, 12.053, 0.688], [5.144, 12.766, 0.638], [5.308, 1.246, 7.081], [6.623, 6.1, 4.031], [9.979, 9.166, 5.209], [2.368, 12.386, 11.56], [9.271, 7.039, 9.784], [3.662, 5.854, 4.534], [7.667, 1.758, 9.149], [11.938, 2.574, 9.937], [6.097, 7.803, 9.55], [10.995, 5.886, 5.165], [0.961, 3.668, 1.079], [11.213, 4.659, 2.248], [9.244, 3.925, 10.744], [1.99, 2.735, 11.169], [12.844, 8.645, 5.173], [10.947, 2.441, 4.818], [5.804, 8.38, 6.147], [10.033, 6.998, 12.865], [9.221, 9.587, 1.563], [1.124, 2.848, 4.037], [5.075, 1.167, 10.634], [8.404, 6.694, 6.636], [8.483, 4.503, 1.005], [10.027, 12.848, 10.268], [4.705, 10.409, 11.2], [7.348, 9.202, 3.846], [4.613, 8.055, 2.651], [6.26, 4.27, 6.517], [7.799, 1.523, 5.079], [3.363, 10.766, 1.262], [3.474, 12.244, 8.726], [9.318, 3.599, 7.238], [2.317, 0.928, 1.621], [7.559, 11.523, 12.109], [1.116, 7.845, 8.033], [12.201, 0.72, 2.68], [8.361, 9.43, 8.013], [4.492, 0.656, 3.987], [6.539, 11.65, 9.045], [7.392, 12.197, 2.452], [1.391, 8.689, 2.428], [0.035, 2.894, 7.069], [10.64, 2.297, 0.251], [4.42, 5.299, 10.896], [9.664, 11.994, 3.939], [11.491, 10.327, 8.329], [4.089, 9.484, 8.212], [7.024, 4.879, 9.164], [11.939, 4.747, 11.795], [6.476, 2.408, 2.124], [2.986, 8.749, 5.211], [9.89, 9.718, 11.027], [0.303, 0.028, 8.937], [1.629, 4.847, 9.124], [12.435, 10.972, 11.259], [12.02, 12.356, 5.701], [7.896, 1.369, 12.472], [12.466, 7.781, 10.668]]}}, "run_times": ["tight r²SCAN relaxation in our DFT code, 6 runs (100 atoms): 32 to 115 s each on 16 vCPUs (AMD EPYC).", "r²SCAN relaxations in our DFT code at a strain of each sign, 22 runs (100 atoms): 61 to 232 s each on 16 vCPUs (AMD EPYC, Intel Xeon)."]}